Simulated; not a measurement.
{"formula": "Al9Si2O16(BO3)", "space_group": "Cm", "property": "electronic permittivity and Born charges", "method": {"name": "HSE06 perturbation theory, with the ions held, on the structure from r²SCAN", "program": "dft", "known_error": "In our tests of HSE06 on 19 crystals without moments, the electronic permittivity was typically 2% from the measured one, and at worst 35% too low."}, "notes": ["The indices and the reflectance, at normal incidence, hold well below the gap and above the vibrations, and the polarisability is by Clausius and Mossotti's relation. A single permittivity is a mean over directions, and the single index and the reflectance follow from the mean electronic permittivity. The principal indices are listed lowest first, and the birefringence is their spread.", "Tensors have x along a and y in the plane of a and b, and a Born tensor is that of the atom at its site's listed position, with a row for each direction of the field. An element's sites are numbered in the structure's order.", "The structure's stability wasn't tested in HSE06.", "The remaining notes are on the crystal's structure and ground state.", "The gap in r²SCAN is typically 20 to 30% too narrow, by our tests."], "values": {"electronic_permittivity": 2.64, "refractive_index": 1.63, "principal_refractive_indices": [1.611, 1.627, 1.637], "birefringence": 0.027, "reflectance_below_the_gap": 0.057, "electronic_polarisability_Å3_per_formula_unit": 27.6, "electronic_permittivity_tensor": [[2.62, 0, 0.03], [0, 2.68, 0], [0.03, 0, 2.63]], "born_charges_e": [{"site": "Al1", "mean": 2.75, "tensor": [[2.7, 0, 0.34], [0, 2.84, 0], [0.2, 0, 2.71]]}, {"site": "Al2", "mean": 2.63, "tensor": [[2.43, 0, -0.3], [0, 2.68, 0], [-0.27, 0, 2.79]]}, {"site": "Al3", "mean": 2.73, "tensor": [[2.89, 0, -0.2], [0, 2.87, 0], [-0.18, 0, 2.42]]}, {"site": "Al4", "mean": 3.01, "tensor": [[3.07, 0, 0.03], [0, 2.94, 0], [0.12, 0, 3.03]]}, {"site": "Al5", "mean": 2.73, "tensor": [[2.82, 0, 0.04], [0, 2.69, 0], [0.1, 0, 2.67]]}, {"site": "Al6", "mean": 3.03, "tensor": [[2.69, -0.09, -0.01], [-0.01, 3.13, -0.01], [-0.09, 0.13, 3.27]]}, {"site": "Al7", "mean": 2.97, "tensor": [[2.98, -0.07, 0.14], [-0.08, 3.16, -0.1], [0.14, 0.04, 2.78]]}, {"site": "Si1", "mean": 3.29, "tensor": [[3.36, 0, -0.06], [0, 3.09, 0], [-0.02, 0, 3.43]]}, {"site": "Si2", "mean": 3.2, "tensor": [[3.32, 0, -0.17], [0, 3.24, 0], [-0.07, 0, 3.05]]}, {"site": "B", "mean": 2.23, "tensor": [[2.14, 0, 1.07], [0, 2.87, 0], [1.05, 0, 1.68]]}, {"site": "O1", "mean": -1.85, "tensor": [[-1.62, 0, -0.37], [0, -1.93, 0], [-0.34, 0, -1.99]]}, {"site": "O2", "mean": -1.78, "tensor": [[-2.0, 0, -0.2], [0, -1.37, 0], [-0.22, 0, -1.97]]}, {"site": "O3", "mean": -1.85, "tensor": [[-2.03, 0, -0.28], [0, -1.9, 0], [-0.3, 0, -1.63]]}, {"site": "O4", "mean": -1.86, "tensor": [[-2.11, 0, 0.39], [0, -1.96, 0], [0.39, 0, -1.52]]}, {"site": "O5", "mean": -1.8, "tensor": [[-2.08, 0, 0.78], [0, -1.1, 0], [0.81, 0, -2.22]]}, {"site": "O6", "mean": -1.91, "tensor": [[-2.25, 0, 0.13], [0, -1.85, 0], [0.09, 0, -1.62]]}, {"site": "O7", "mean": -1.86, "tensor": [[-2.2, 0, -0.42], [0, -1.77, 0], [-0.44, 0, -1.63]]}, {"site": "O8", "mean": -1.78, "tensor": [[-1.95, 0, -0.71], [0, -1.36, 0], [-0.76, 0, -2.04]]}, {"site": "O9", "mean": -1.79, "tensor": [[-2.03, 0, -0.8], [0, -1.65, 0], [-0.81, 0, -1.68]]}, {"site": "O10", "mean": -1.85, "tensor": [[-2.35, 0, 0.54], [0, -1.81, 0], [0.49, 0, -1.4]]}, {"site": "O11", "mean": -1.88, "tensor": [[-2.15, 0, 0.14], [0, -1.86, 0], [0.07, 0, -1.64]]}, {"site": "O12", "mean": -1.79, "tensor": [[-1.41, 0.04, 0.41], [0.03, -1.96, 0], [0.41, -0.02, -1.98]]}, {"site": "O13", "mean": -1.78, "tensor": [[-1.35, -0.06, 0.28], [-0.05, -2.13, 0.25], [0.34, 0.23, -1.86]]}, {"site": "O14", "mean": -1.78, "tensor": [[-1.38, 0.51, -0.45], [0.44, -2.38, 0.14], [-0.47, 0.14, -1.59]]}, {"site": "O15", "mean": -1.83, "tensor": [[-1.51, -0.19, -0.34], [-0.2, -2.15, 0.49], [-0.29, 0.48, -1.83]]}]}, "structure": {"cell": {"a": 14.981, "b": 5.745, "c": 7.605, "beta": 92.49}, "sites": [["Al", "2a", 0, 0, 0], ["Al", "2a", 0.0448, 0, 0.6464], ["Al", "2a", 0.1971, 0, 0.9845], ["Al", "2a", 0.309, 0, 0.4632], ["Al", "2a", 0.5414, 0, 0.643], ["Al", "4b", 0.1243, 0.2432, 0.3139], ["Al", "4b", 0.3637, 0.2472, 0.7969], ["Si", "2a", 0.4507, 0, 0.1424], ["Si", "2a", 0.6962, 0, 0.9706], ["B", "2a", 0.7701, 0, 0.5111], ["O", "2a", 0.0599, 0, 0.2047], ["O", "2a", 0.0966, 0, 0.8592], ["O", "2a", 0.197, 0, 0.3887], ["O", "2a", 0.2909, 0, 0.8582], ["O", "2a", 0.3799, 0, 0.2914], ["O", "2a", 0.4264, 0, 0.6912], ["O", "2a", 0.5539, 0, 0.2223], ["O", "2a", 0.6158, 0, 0.8258], ["O", "2a", 0.696, 0, 0.4016], ["O", "2a", 0.7934, 0, 0.8804], ["O", "2a", 0.9412, 0, 0.7556], ["O", "4b", 0.0603, 0.2471, 0.5225], ["O", "4b", 0.1942, 0.269, 0.0966], ["O", "4b", 0.308, 0.2905, 0.5681], ["O", "4b", 0.4374, 0.23, 0.0128]], "relaxed_in": "r²SCAN", "starting_structure": "a calculated one from the Materials Project"}, "ground_state": {"method": "r²SCAN", "program": "dft", "energy_above_hull_meV_per_atom": 12, "magnetic_order": "none"}, "run_times": {"this_property": ["HSE06 single point (31 atoms, 10 k-points): 16 s on 16 vCPUs (AMD EPYC).", "HSE06 DFPT permittivity and Born charges with their ground state (31 atoms, 10 k-points, further k-points of its own for the field's response): 77 s on 16 vCPUs (AMD EPYC).", "Together these used 25 vCPU-minutes."]}}